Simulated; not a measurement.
{"formula": "Pt2Sn3", "space_group": "P6_3/mmc", "property": "phonon spectrum", "method": {"name": "harmonic phonons by finite displacements in r²SCAN", "program": "The DFT code for the forces and phonopy 4.13 for the interpolation, with our own scripts for the force constants and sums", "known_error": "In our tests on crystals that r²SCAN makes metals without moments, the entropy at 298 K was typically 2% from the measured one and at worst 13% too low (13 crystals), the highest optical frequency at Γ, without any longitudinal shift, typically 4% and at worst 14% (14), and the zone's boundary wasn't tested."}, "notes": ["The force constants are from frozen waves at 4 distinct wavevectors, on a superlattice that is at least 8 Å across. The softest waves were calculated again with more k-points.", "The electrons are smeared by 0.15 eV, which weakens any anomaly that comes from the Fermi surface.", "On a superlattice under 10 Å across the displacements may be off by 5% or more, since it has few of the long waves on which they rest.", "The sums over the modes are given whether or not the crystal survives to each temperature, and leave out anharmonicity, thermal expansion and the electrons' part.", "The k-points can move a metal's low modes far: in our tests a denser mesh raised one by half in one metal, and made a large imaginary one real in another.", "An instability that the Fermi surface causes between the calculated wavevectors could be missed, as could a weak one to a uniform strain.", "The Debye temperature is that of a Debye spectrum with the same mean frequency, and can lie far from the usual one, which rests on the sound waves.", "The dispersion's lines are in the reciprocal axes of the conventional cell, and run from Γ up to the wave that doubles the primitive cell. A point with * is interpolated, which is least sure for the lowest branches, and can make a real mode imaginary. On a superlattice under 10 Å across, a low mode with * can be off by half or more, as one was in our test of HfVGe.", "The values leave out spin–orbit coupling."], "structure": {"cell": {"a": 4.368, "c": 13.068}, "sites": [["Pt", "4f", "1/3", "2/3", 0.1428], ["Sn", "2b", 0, 0, 0.25], ["Sn", "4f", "1/3", "2/3", 0.5714]], "relaxed_in": "r²SCAN", "starting_structure": "a measured one from the Crystallography Open Database"}, "values": {"has_imaginary_modes": false, "highest_frequency_cm-1": 187, "optical_frequencies_at_gamma_cm-1": [29, 29, 44, 44, 48, 48, 84, 95, 102, 108, 117, 117, 119, 119, 132, 141, 150, 151, 151, 152, 154, 154, 158, 171, 171, 172, 172], "frequencies_at_zone_boundary_cm-1": {"A": [20, 20, 20, 20, 47, 47, 47, 47, 51, 51, 103, 103, 118, 118, 118, 118, 123, 123, 147, 147, 153, 153, 153, 153, 154, 154, 172, 172, 172, 172], "M": [34, 48, 57, 65, 70, 74, 74, 76, 88, 92, 98, 98, 98, 107, 107, 112, 120, 127, 133, 136, 144, 148, 151, 156, 173, 174, 176, 181, 182, 187], "L": [39, 39, 66, 66, 70, 70, 74, 74, 90, 90, 97, 97, 102, 102, 109, 109, 122, 122, 135, 135, 145, 145, 153, 153, 175, 175, 177, 177, 184, 184]}, "dispersion_cm-1": {"(ζ, 0, 0)": {"ζ = 0": [0, 0, 0, 29, 29, 44, 44, 48, 48, 84, 95, 102, 108, 117, 117, 119, 119, 132, 141, 150, 151, 151, 152, 155, 155, 158, 171, 171, 172, 172], "ζ = 1/4*": [31, 35, 37, 51, 57, 58, 59, 67, 75, 90, 94, 102, 104, 106, 111, 115, 127, 128, 132, 136, 141, 151, 152, 156, 168, 172, 174, 174, 176, 181], "ζ = 1/2": [34, 48, 57, 65, 70, 74, 74, 76, 88, 92, 98, 98, 98, 107, 107, 112, 120, 127, 133, 136, 144, 148, 151, 156, 173, 174, 176, 181, 182, 187]}, "(ζ, ζ, 0)": {"ζ = 0": [0, 0, 0, 29, 29, 44, 44, 48, 48, 84, 95, 102, 108, 117, 117, 119, 119, 132, 141, 150, 151, 151, 152, 155, 155, 158, 171, 171, 172, 172], "ζ = 1/3*": [52, 66, 66, 66, 78, 85, 85, 86, 86, 89, 91, 93, 93, 93, 104, 104, 121, 121, 140, 140, 143, 143, 156, 157, 174, 174, 180, 182, 182, 183], "ζ = 1/2": [34, 48, 57, 65, 70, 74, 74, 76, 88, 92, 98, 98, 98, 107, 107, 112, 120, 127, 133, 136, 144, 148, 151, 156, 173, 174, 176, 181, 182, 187]}, "(0, 0, ζ)": {"ζ = 0": [0, 0, 0, 29, 29, 44, 44, 48, 48, 84, 95, 102, 108, 117, 117, 119, 119, 132, 141, 150, 151, 151, 152, 155, 155, 158, 171, 171, 172, 172], "ζ = 1/4*": [11, 11, 27, 27, 27, 45, 45, 48, 48, 72, 98, 106, 112, 117, 117, 119, 119, 130, 143, 149, 152, 152, 152, 154, 154, 157, 171, 171, 172, 172], "ζ = 1/2": [20, 20, 20, 20, 47, 47, 47, 47, 51, 51, 103, 103, 118, 118, 118, 118, 123, 123, 147, 147, 153, 153, 153, 153, 154, 154, 172, 172, 172, 172]}}, "density_of_states": {"bin_width_cm-1": 10, "percent_of_modes": [0, 0, 1, 3, 4, 6, 7, 6, 4, 11, 8, 4, 6, 6, 6, 8, 1, 13, 5]}, "mean_frequency_cm-1": 114, "mean_frequency_by_element_cm-1": {"Pt": 96, "Sn": 126}, "debye_temperature_of_the_mean_frequency_K": 219, "widest_gap_cm-1": 0, "zero_point_energy_meV_per_atom": 21.2, "vibrational_free_energy_meV_per_atom": {"50 K": 20, "100 K": 14, "200 K": -13, "298 K": -52, "600 K": -215, "1000 K": -491}, "vibrational_entropy_J_per_K_mol_atoms": {"50 K": 6.8, "100 K": 17.9, "200 K": 33.0, "298 K": 42.6, "600 K": 59.7, "1000 K": 72.4}, "isochoric_heat_capacity_J_per_K_mol_atoms": {"50 K": 11.7, "100 K": 19.7, "200 K": 23.4, "298 K": 24.2, "600 K": 24.8, "1000 K": 24.9}, "isochoric_specific_heat_at_298_K_J_per_g_K": 0.162, "mean_on_site_force_constant_N_per_m": {"Pt": 128, "Sn": 124}, "rms_displacement_along_one_axis_at_298_K_Å": {"Pt": 0.091, "Sn": 0.087}, "rms_displacement_along_one_axis_at_0_K_Å": {"Pt": 0.034, "Sn": 0.037}, "rms_displacement_by_axis_at_298_K_Å": {"Pt": {"c": 0.078, "perpendicular to c": 0.097}, "Sn": {"c": 0.087, "perpendicular to c": 0.088}}}, "ground_state": {"method": "r²SCAN", "program": "dft", "energy_above_hull_meV_per_atom": 0, "magnetic_order": "none"}, "notes_on_the_results": {"notes": ["The zone's boundary is listed only where a wave doubles the cell. The softest mode there has 57% of its kinetic energy on Pt and 43% on Sn, and moves the atoms mostly perpendicular to c.", "The spectrum has no gap wider than 6 cm⁻¹."]}, "run_times": {"this_property": ["r²SCAN single point, 2 runs (10 atoms): 14 s (400 k-points) and 28 s (1,152 k-points) on 4 vCPUs (AMD EPYC).", "r²SCAN single point, 23 runs: from 22 s (10 atoms, 400 k-points) to 3.0 min (20 atoms, 576 k-points) on 16 vCPUs, summing to 25 min.", "phonopy, phonon spectrum and thermal properties from given force constants (10 atoms): 1 s on 4 vCPUs (Intel Xeon).", "phonopy, phonon density of states from given force constants (10 atoms): 1 s on 4 vCPUs (Intel Xeon).", "phonopy, phonon dispersion from given force constants (10 atoms): 1 s on 4 vCPUs (Intel Xeon).", "Together these used 6.8 vCPU-hours."]}}